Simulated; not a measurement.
{"series": "Crystals of M(C5Me5)(C7H7) (C5Me5 is Cc1c(C)c(C)[c-](C)c1C; C7H7 is C1=CC=C[CH-]C=C1)", "what_changes": "the metal M, or the crystal's form", "about": "These values are gathered from the members' own records, and the series may have further members that aren't given here. A pair of members is compared in the methods that have both. The methods disagree on it if two put it in opposite orders, each by more than any stated margin, and it's otherwise too close to tell if one is within that margin. Signs are counted likewise. A percentage is null where the mean size is within the margin. Agreement between methods doesn't show that they're right.", "quantities": [{"quantity": "the static energy of sublimation, in kJ/mol", "methods_and_checks": ["Plane-wave PAW DFT in VASP 6.6.1, at 520 eV, without spin–orbit coupling. rev-vdW-DF2 relaxed the crystal, with its cell and in its starting symmetry unless a mode at Γ proved clearly unstable, and the free molecule. r²SCAN-D4, r²SCAN+rVV10 and, in all but the dearest crystals, PBE0-D4 are single points on those structures. The compound is taken to stay this crystal and to evaporate whole: melting, other crystal forms, the loss of a ligand and decomposition weren't calculated, so a value doesn't show that it can be sublimed. In a check against measurements, rev-vdW-DF2 met our marks for enthalpies and temperatures, but missed our mark for changes between like compounds. They're mostly halides, carbonyls, cyclopentadienyls and β-diketonates, with no amide or alkoxide. Some vibrations, single points and gases' shapes were redone after its first scores. On 69 measured crystals the enthalpy's mean error was 13% in rev-vdW-DF2, 13% in r²SCAN-D4, 19% in r²SCAN+rVV10 and 11% in PBE0-D4, with biases of +8%, +3%, +17% and +3%. Part of that is the measurements', as two of one compound differ by 13% on average, in the 39 that have several. In rev-vdW-DF2 the change between 92 like pairs was off by 14 kJ/mol (81% of its mean size), with the right sign in 40 of the 53 changes of 10 kJ/mol or more. On 29, the kelvins at which a measured pressure is reached were off by 8%, 12%, 8% and 12%, in that order of methods, and the pressures by a mean 1.0, 1.6, 1.0 and 1.7 powers of ten. For the 16 metal-organics, hypothetical packings included, log10 of the calculated pressure over the measured one averaged +1.2, +1.9, +0.1 and +2.4, and 9 M(acac)3's entropies of sublimation were 12 to 20% too high, which r²SCAN+rVV10's high enthalpies offset. Hypothetical packings were off by 24% in 25 enthalpies and 15% in 6 temperatures, in rev-vdW-DF2. The worst temperature, ZrBr4's, was off by -44%."], "members": [{"member": "Nb(C5Me5)(C7H7) in Pnma, hypothetical, packed as its analogue in COD 4304128", "rev-vdW-DF2": 112.6, "r²SCAN-D4": 99.8, "r²SCAN+rVV10": 118.7, "PBE0-D4": 94.0}, {"member": "Ta(C5Me5)(C7H7) in Pnma, COD 4304128", "rev-vdW-DF2": 114.2, "r²SCAN-D4": 100.5, "r²SCAN+rVV10": 120.4, "PBE0-D4": 95.1}], "agreement": {"margin": 2.0, "all methods": {"on_each_member's_sign": {"agree": 2, "disagree": 0}, "on_each_pair's_order": {"agree": 0, "disagree": 0, "too_close_to_tell": 1}}, "r²SCAN-D4 against rev-vdW-DF2": {"on_each_member's_sign": {"agree": 2, "disagree": 0}, "on_each_pair's_order": {"agree": 0, "disagree": 0, "too_close_to_tell": 1}, "mean_difference": -13.2, "mean_absolute_difference_as_percent_of_the_mean_size": 11.7, "mean_absolute_difference_in_changes_between_members_as_percent_of_their_mean_size": null}, "r²SCAN+rVV10 against rev-vdW-DF2": {"on_each_member's_sign": {"agree": 2, "disagree": 0}, "on_each_pair's_order": {"agree": 0, "disagree": 0, "too_close_to_tell": 1}, "mean_difference": 6.15, "mean_absolute_difference_as_percent_of_the_mean_size": 5.4, "mean_absolute_difference_in_changes_between_members_as_percent_of_their_mean_size": null}, "PBE0-D4 against rev-vdW-DF2": {"on_each_member's_sign": {"agree": 2, "disagree": 0}, "on_each_pair's_order": {"agree": 0, "disagree": 0, "too_close_to_tell": 1}, "mean_difference": -18.9, "mean_absolute_difference_as_percent_of_the_mean_size": 16.6, "mean_absolute_difference_in_changes_between_members_as_percent_of_their_mean_size": null}}}]}